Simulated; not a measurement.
{"material": "Fm-3m BaF₂(111) on Fm-3m Ag(111)", "what": "A dielectric film's permittivity, and the inverse capacitance of its ideal interface, calculated in r²SCAN+rVV10", "check_against_measurements": "The interface capacitance from this method failed its check against measurements, so it is only an ideal, abrupt interface's and shouldn't be taken for a real device's. On six measured capacitors it did worse than guessing, being about 60 m²/F too low for two of amorphous Al₂O₃, for which sapphire stood in, and from 7 too low to 9 too high for the others. The permittivities were far better than guessing, but also missed the bars that were set beforehand: the static one through a few crystals with soft modes, and the electronic one narrowly.", "cell": {"method": "Both lattices are from r²SCAN+rVV10 in VASP, and the electrode is strained to fit the film. This is the pair's smallest fit, whose faces needn't be those that would grow. The learned potential PET-MAD, with D3's dispersion, relaxed 32 placings and chose the endings and how the two lie. r²SCAN+rVV10 in our DFT code then relaxed the stack to 0.01 eV/Å, within any symmetry that it nearly had, and with the electrode's last 3 Å held where that potential left it. The DFT runs have no spin. It wasn't searched for unstable modes, and nothing tests whether the two would react.", "film": {"bulk_lattice_lengths_A": [6.155, 6.155, 6.155], "atoms": 54, "thickness_between_outer_atoms_A": 19.4, "plane_at_the_interface_before_relaxing": "3 F"}, "electrode": {"bulk_lattice_lengths_A": [4.083, 4.083, 4.083], "atoms": 35, "thickness_between_outer_atoms_A": 9.6, "plane_at_the_interface_before_relaxing": "7 Ag", "strain_in_the_plane": "−1.3% and −1.3%"}, "shortest_distance_across": "2.71 Å, from the electrode's Ag to the film's F"}, "definitions": "The permittivity is along the film's normal. For a film of thickness t, 1/C per area is t/(ε ε₀) plus this one interface's inverse capacitance, and a capacitor's other interface adds its own. t counts from where the film would begin if all its atoms had the density of its middle, and each Å by which that plane is moved into the film adds 11.29/ε m²/F. A negative value only means that the film acts thinner than t. The added oxide thickness is the same quantity in Å of SiO₂. The electrode's imperfect screening is included. A small part of that, the Fermi level's rise within its bands, was worked out from its levels outside the program. Here t counts from 1.57 Å above the electrode's highest atom. Our DFT code's own output counts t from the input's dielectric_boundary, midway between the two sides, and lacks that small part, so it prints another value.", "with_relaxed_ions": {"method": "r²SCAN+rVV10, on 4×4 k-points with 0.15 eV of Gaussian smearing. A charged sheet over the film draws in 3×10¹² electrons per cm², and the values come from a straight line through the potential's change in the film. The ions relax in its field, at 0 K, with the film free along its normal and in shear but clamped in its plane. Constant forces cancel those that the first relaxation left.", "program": "Our DFT code (PAW, 500 eV)", "known_error": "The permittivity was a median of 4% from measurements at room temperature, on 39 crystals, but four of the five measured above 30 came out 18 to 110% too high. The inverse capacitance failed its check, and in trials on about 40 stacks a thicker film, a tighter relaxation or an electrode's finer k-mesh moved it by up to 0.8 m²/F, but for one that then fell into another structure.", "errors_from_the_lines_bend_and_any_leak_alone": {"permittivity": 0.02, "inverse_capacitance_m2_per_F": 0.05}, "static_permittivity": 7.4, "inverse_interface_capacitance_m2_per_F": -0.6, "added_oxide_thickness_A": -0.2}, "with_frozen_ions": {"method": "r²SCAN+rVV10, on 4×4 k-points with 0.15 eV of Gaussian smearing. A charged sheet over the film draws in 3×10¹² electrons per cm², and the values come from a straight line through the potential's change in the film. The ions are frozen.", "program": "Our DFT code (PAW, 500 eV)", "known_error": "The permittivity was 5% too high on average, against 36 measured crystals. This inverse capacitance wasn't compared with measurements. A k-mesh twice as fine moved it by up to 0.3 m²/F on ten electrodes. VASP repeated it within 0.5 on five of the six stacks that had a value in both codes.", "errors_from_the_lines_bend_and_any_leak_alone": {"permittivity": 0.001, "inverse_capacitance_m2_per_F": 0.02}, "electronic_permittivity": 2.3, "inverse_interface_capacitance_m2_per_F": 1.3, "added_oxide_thickness_A": 0.4}, "bulk_crystal": {"method": "The dielectric response of the film's bulk crystal in r²SCAN+rVV10, along the film's normal, at 0 K and in a fixed cell", "program": "our DFT code", "known_error": "Against measurements, the electronic value was 5% too high on average (41 crystals). The static one was a median of 5% off (43), but up to 60% too high where a mode is soft, and over three times too high in rutile.", "pressure_at_this_lattice_GPa": 0.2, "static_permittivity": 7.33, "electronic_permittivity": 2.3}, "structure": {"about": "As relaxed above. The first 54 atoms are the film's.", "cell_in_the_plane_A": [[0.0, 7.539], [-6.529, -3.769]], "symbols": "F Ba F F Ba F F Ba F F Ba F F Ba F F Ba F F Ba F F Ba F F Ba F F Ba F F Ba F F Ba F F Ba F F Ba F F Ba F F Ba F F Ba F F Ba F Ag Ag Ag Ag Ag Ag Ag Ag Ag Ag Ag Ag Ag Ag Ag Ag Ag Ag Ag Ag Ag Ag Ag Ag Ag Ag Ag Ag Ag Ag Ag Ag Ag Ag Ag", "positions_A": "-4.35 0.00 37.52; -2.17 1.26 36.71; -4.35 2.51 35.80; -2.17 1.26 34.08; -4.35 2.51 33.16; -4.35 0.00 32.27; -4.35 2.51 30.49; -4.35 0.00 29.60; -2.17 1.26 28.70; -4.35 0.00 26.93; -2.17 1.26 26.04; -4.35 2.51 25.14; -2.17 1.26 23.36; -4.35 2.51 22.47; -4.35 0.00 21.56; -4.35 2.51 19.83; -4.35 0.00 18.92; -2.19 1.28 18.11; -6.53 3.77 37.52; -4.35 5.03 36.71; 0.00 2.51 35.80; -4.35 -2.51 34.08; 0.00 2.51 33.16; 0.00 0.00 32.27; -6.53 -1.26 30.49; 0.00 0.00 29.60; -4.35 -2.51 28.70; 0.00 0.00 26.93; -4.35 5.03 26.04; -6.53 -1.26 25.14; -4.35 5.03 23.36; 0.00 2.51 22.47; 0.00 7.54 21.56; -6.53 -1.26 19.83; 0.00 7.54 18.92; -4.36 5.00 18.11; -2.17 3.77 37.52; 0.00 5.03 36.71; -2.17 6.28 35.80; -6.53 1.26 34.08; -2.17 -1.26 33.16; -2.17 3.77 32.27; -2.17 6.28 30.49; -2.17 3.77 29.60; -6.53 1.26 28.70; -2.17 3.77 26.93; -6.53 1.26 26.04; -2.17 6.28 25.14; -6.52 1.26 23.36; -2.17 6.28 22.47; -2.17 3.77 21.56; -2.17 6.28 19.82; -2.17 3.77 18.92; -6.50 1.26 18.11; -5.28 -0.18 6.00; -5.59 1.44 8.39; -4.04 0.90 10.76; -5.29 -0.16 13.12; -5.60 1.44 15.56; -2.48 0.36 6.00; -2.79 1.97 8.39; -1.24 1.43 10.75; -2.48 0.37 13.10; -2.79 1.96 15.56; -3.42 5.21 6.00; -3.73 -0.72 8.39; -2.17 6.28 10.74; -3.42 5.20 13.10; -3.73 -0.72 15.42; -6.21 -2.87 6.00; -6.53 -1.26 8.39; -4.97 -1.79 10.75; -6.20 -2.87 13.12; -6.53 -1.26 15.47; -0.62 5.74 6.00; -0.93 -0.18 8.39; -5.90 3.05 10.76; -0.61 5.74 13.10; -0.93 -0.18 15.42; -1.55 3.05 6.00; -1.86 4.67 8.39; -0.31 4.12 10.75; -1.56 3.03 13.12; -1.86 4.67 15.42; -4.35 2.51 6.00; -4.66 4.13 8.39; -3.11 3.58 10.76; -4.35 2.51 13.19; -4.65 4.14 15.56"}, "run_times": ["structure search with the learned potential PET-MAD and D3 (89 atoms): 109 s on 16 vCPUs (AMD EPYC).", "r²SCAN+rVV10 relaxation of the stack in our DFT code (89 atoms): 94 s on 16 vCPUs (AMD EPYC).", "r²SCAN+rVV10 gating of the stack with frozen ions in our DFT code (89 atoms): 242 s on 16 vCPUs (AMD EPYC).", "r²SCAN+rVV10 gating of the stack with relaxed ions in our DFT code (89 atoms): 769 s on 16 vCPUs (AMD EPYC).", "r²SCAN+rVV10 dielectric response of the bulk crystal in our DFT code (3 atoms): 16 s on 16 vCPUs (AMD EPYC)."]}